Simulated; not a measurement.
{"title": "First ligand exchange, on hydroxylated monoclinic HfO₂(-111), with 2.3 terminal OH, 2.3 bridging OH and 2.3 H₂O per nm²: InMe₃ binds at O–H and loses Me as CH₄", "sort": "first ligand exchange", "process": "Steps of this sort occur in a precursor's half-cycle of atomic layer deposition. These molecules and this surface are one of many combinations that were calculated for comparison, and need not be a working process.", "equation": "O–H* + InMe₃ → O–InMe₂* + CH₄", "notation": "A star marks what is bound to the surface. Me is methyl.", "surface": "hydroxylated monoclinic HfO₂(-111), with 2.3 terminal OH, 2.3 bridging OH and 2.3 H₂O per nm²", "molecules": ["InMe₃, trimethylindium (TMIn)", "CH₄, methane"], "series": [{"series": "on several surfaces: InMe₃ binds at X–H and loses Me as CH₄", "what_changes": "the surface", "here": "hydroxylated monoclinic HfO₂(-111), with 2.3 terminal OH, 2.3 bridging OH and 2.3 H₂O per nm²"}, {"series": "on hydroxylated monoclinic HfO₂(-111), with 2.3 terminal OH, 2.3 bridging OH and 2.3 H₂O per nm²: MMe₃ binds at O–H and loses Me as CH₄", "what_changes": "the central atom M", "here": "In"}], "method": {"slab": "The slab was cut from the bulk crystal, with 3 trilayers, of which the lowest is held. Water was partly split on it, at places that were sought with the learned potential PET-MAD and ranked in r²SCAN+rVV10. Its back has the same ending, which is held too. The cell has r²SCAN+rVV10's own lattice constants. For this record DFT relaxed all but the 54 held atoms of the slab's 144 (Hf₃₆H₂₄O₈₄), in a periodic cell of 11.87 by 12.09 Å at 114° (1.31 nm²) that is 27.5 Å high.", "dft": "Plane-wave PAW DFT in our DFT code, with a cutoff of 540 eV (around which the plane waves fade out), the Γ point alone, Gaussian smearing of 0.01 eV and a dipole correction. Each gas is one molecule in a box, at the same cutoff. Structures were converged on r²SCAN+rVV10's own forces, to 0.03 eV/Å unless a doubt says otherwise, by our optimiser, in which a learned potential only chooses the next point. Each energy is then a single point with a search for lower electronic states, magnetic ones included. The values in HSE06-D3(BJ), rev-vdW-DF2, RPBE and ωB97M-V are such single points on r²SCAN+rVV10's structures, and not those methods' own minima or saddles. RPBE has no dispersion term, so can put a state that dispersion binds, as it does a large adsorbed molecule, far too high.", "search": "Paths were searched with the potential PET-MAD (PET-MAD-S 1.6, learned from r²SCAN without spin), with D3(BJ) added. From 30 choices of reacting atoms it relaxed 224 poses with the bonds half made, tried to climb from 32 of them to saddles, and drove the bonds from 20 other starts, and found 51 paths, repeats included. The choices were of these sorts: at an OH₂ bonded to one Hf, with that group's own hydrogen; at an OH bonded to one Hf, with that group's own hydrogen; at an OH bonded to two Hf, with that group's own hydrogen; at an OH₂ bonded to one Hf, with the proton of a neighbour, an OH bonded to one Hf; at an OH bonded to two Hf, with the proton of a neighbour, an OH bonded to one Hf; at an OH₂ bonded to one Hf, with the proton of a neighbour, an OH bonded to two Hf; at an OH bonded to one Hf, with the proton of a neighbour, an OH₂ bonded to one Hf; at an OH bonded to one Hf, with the proton of a neighbour, an OH bonded to two Hf; and 5 more. A second learned potential made 192 further searches for saddles and relaxed 200 poses of the adsorbed gas. 10 of the lowest paths were then tried in DFT. The record gives one that runs downhill from the gas if there is one, and otherwise the lowest, preferring those without side reactions. Each saddle has a negative curvature in DFT, and was followed down on both sides. A lower path, or another reaction altogether, may exist. Any barrier between the gas and the path's start wasn't searched for in DFT.", "zero_point_terms": "They are harmonic, from the vibrations of 20 atoms at and around the reacting bonds, with all the others held. Each is for r²SCAN+rVV10's own states, and needn't suit a method whose value is between others.", "warnings": "The optimiser's points go through the program's interface for dynamics, which can warn of a trajectory's energy whenever the search jumps to an unrelated structure. A real change of electronic state at a given structure shows against its single point, and is then listed as a doubt."}, "known_errors": ["This sort of step missed our check against measurements. Against 4 measured apparent activation energies, of silanes with silica's OH and of water with Al–CH₃, with zero-point terms added, r²SCAN+rVV10 was off by 0.27 eV on average (31% of their mean size), and too low in 2. On the same structures the error was 0.26 eV (30%) in HSE06-D3(BJ), 0.28 eV (33%) in rev-vdW-DF2, 0.48 eV (56%) in RPBE. Of 5 differences over 0.3 eV between those cases, r²SCAN+rVV10 had the right sign in 3, and was off by 0.45 eV (55%) on average. One reference was measured in supercritical CO₂, and one is our slope through two measured rates. No barrier of a metal precursor, or on a nitride, was checked. As a rough test of energies, one molecule's ligand exchanges in r²SCAN+rVV10 released this share of a whole cycle's measured heat, which includes the film's condensation: 72% for Al₂O₃.", "In 97 random steps of this kind, searched with one potential, a second search with twice the tries found a path more than 0.1 eV lower, or one with no barrier, in 16, where barriers averaged 0.9 eV. Three slower ones hadn't ended, and neither search can find a mechanism that wasn't among its routes.", "On our structures, mostly of non-metals, VASP's single points repeated 133 of r²SCAN+rVV10's barriers to 0.008 eV on average (1% of their mean size), and 159 reaction energies to 0.012 eV (1%). A finer k-mesh moved such values by under 0.01 eV on average (under 1%), and by 0.17 eV at most.", "Energies are electronic ones, extrapolated to no smearing, with no zero-point, thermal or entropy terms and no spin–orbit coupling. They hold for this slab and coverage, and the slab's size wasn't varied for this case."], "reacting_bonds": {"site_and_mechanism": "at an OH₂ bonded to one Hf, with the proton of a neighbour, an OH bonded to one Hf", "bonds_to_form": ["H144–C146", "In145–O133"], "bonds_to_break": ["O132–H144", "In145–C146"]}, "outcome": "One saddle was found on the path.", "values": [{"quantity": "barrier", "definition": "The energy of the saddle less that of the adsorbed complex. The path itself starts 0.06 eV above the latter, and no barrier between those two was calculated.", "eV": {"r²SCAN+rVV10": 0.58, "HSE06-D3(BJ)": 0.68, "rev-vdW-DF2": 0.55, "RPBE": 0.51, "ωB97M-V": 0.74}, "agreement": "The slab's 4 methods with dispersion span 0.19 eV, or 33% of r²SCAN+rVV10's value.", "zero_point_term_to_add_eV": {"r²SCAN+rVV10": -0.13}}, {"quantity": "saddle's energy from the gas", "definition": "The energy of the saddle less that of the reactants apart. It's negative where the saddle lies below the gas's level.", "eV": {"r²SCAN+rVV10": -0.54, "HSE06-D3(BJ)": -0.46, "rev-vdW-DF2": -0.23, "RPBE": 0.85, "ωB97M-V": -0.36}, "agreement": "The slab's 4 methods with dispersion agree on the sign, and span 0.31 eV, or 57% of r²SCAN+rVV10's value. RPBE, without dispersion, has the opposite sign to r²SCAN+rVV10.", "zero_point_term_to_add_eV": {"r²SCAN+rVV10": -0.07}}, {"quantity": "reverse barrier", "definition": "The energy of the saddle less that of the path's end.", "eV": {"r²SCAN+rVV10": 1.92, "HSE06-D3(BJ)": 2.0, "rev-vdW-DF2": 1.9, "RPBE": 2.07, "ωB97M-V": 2.09}, "agreement": "The slab's 4 methods with dispersion span 0.19 eV, or 10% of r²SCAN+rVV10's value.", "zero_point_term_to_add_eV": {"r²SCAN+rVV10": -0.11}}, {"quantity": "largest rise", "definition": "Each method's own largest rise from one state to a later one, between the reactants and the products, among the states that it calculated. In r²SCAN+rVV10 it's from the adsorbed complex to the saddle.", "eV": {"r²SCAN+rVV10": 0.58, "HSE06-D3(BJ)": 0.68, "rev-vdW-DF2": 0.55, "RPBE": 0.85, "ωB97M-V": 0.74}, "agreement": "The slab's 4 methods with dispersion span 0.19 eV, or 33% of r²SCAN+rVV10's value.", "zero_point_term_to_add_eV": {"r²SCAN+rVV10": -0.13}}, {"quantity": "adsorption energy", "definition": "The energy of the adsorbed complex less that of the reactants apart. It's negative where the gas binds. The value includes a change of the surface's own, in which O133–H136 parted. Only places near the reacting sites were searched.", "eV": {"r²SCAN+rVV10": -1.12, "HSE06-D3(BJ)": -1.14, "rev-vdW-DF2": -0.78, "RPBE": 0.33, "ωB97M-V": -1.09}, "agreement": "The slab's 4 methods with dispersion agree on the sign, and span 0.36 eV, or 32% of r²SCAN+rVV10's value. RPBE, without dispersion, has the opposite sign to r²SCAN+rVV10.", "zero_point_term_to_add_eV": {"r²SCAN+rVV10": 0.06}}, {"quantity": "reaction energy", "definition": "The energy of the products apart less that of the reactants apart. It's negative where the step releases energy. The surface after was relaxed from this path's end, and may not be in its lowest form.", "eV": {"r²SCAN+rVV10": -2.26, "HSE06-D3(BJ)": -2.23, "rev-vdW-DF2": -1.97, "RPBE": -1.35, "ωB97M-V": -2.23}, "agreement": "The slab's 4 methods with dispersion agree on the sign, and span 0.29 eV, or 13% of r²SCAN+rVV10's value. RPBE, without dispersion, has the same sign as r²SCAN+rVV10.", "zero_point_term_to_add_eV": {"r²SCAN+rVV10": 0.02}}, {"quantity": "reaction energy before anything leaves", "definition": "The energy of the path's end less that of the reactants apart.", "eV": {"r²SCAN+rVV10": -2.46, "HSE06-D3(BJ)": -2.46, "rev-vdW-DF2": -2.13, "RPBE": -1.22, "ωB97M-V": -2.45}, "agreement": "The slab's 4 methods with dispersion agree on the sign, and span 0.33 eV, or 13% of r²SCAN+rVV10's value. RPBE, without dispersion, has the same sign as r²SCAN+rVV10.", "zero_point_term_to_add_eV": {"r²SCAN+rVV10": 0.04}}, {"quantity": "desorption energy of what leaves", "definition": "The energy of the products apart less that of the path's end. It includes the surface's relaxation afterwards, and no barrier to it was searched for.", "eV": {"r²SCAN+rVV10": 0.2, "HSE06-D3(BJ)": 0.23, "rev-vdW-DF2": 0.16, "RPBE": -0.12, "ωB97M-V": 0.21}, "agreement": "The slab's 4 methods with dispersion agree on the sign, and span 0.07 eV, or 35% of r²SCAN+rVV10's value. RPBE, without dispersion, has the opposite sign to r²SCAN+rVV10.", "zero_point_term_to_add_eV": {"r²SCAN+rVV10": -0.03}}], "rate_constants": {"about": "log₁₀ of rates in s⁻¹ over one saddle at one site, by harmonic transition-state theory. Each takes its method's energies, and r²SCAN+rVV10's quantum vibrations of the atoms that the zero-point terms cover, with those under 50 cm⁻¹ raised to that. The spread is that of the methods with dispersion. It isn't the whole error, since tunnelling, other paths, anharmonic motion and the other atoms' entropy are left out. None is given where a barrier is too low for the theory, or from a molecule that the method binds by under 3kT. They haven't been checked against measurements, and aren't rates of growth or etching.", "tables": [{"of": "From the gas over the saddle. It's for a free site and an ideal gas at 1 Torr, and holds while adsorbed molecules mostly desorb again. None is given where they would mostly fill the site.", "rates": [{"celsius": 100, "log10_per_second": {"r²SCAN+rVV10": null, "HSE06-D3(BJ)": null, "rev-vdW-DF2": 3.2, "RPBE": -11.4, "ωB97M-V": null}}, {"celsius": 200, "log10_per_second": {"r²SCAN+rVV10": null, "HSE06-D3(BJ)": null, "rev-vdW-DF2": 2.4, "RPBE": -9.1, "ωB97M-V": 3.7}}, {"celsius": 300, "log10_per_second": {"r²SCAN+rVV10": null, "HSE06-D3(BJ)": 3.9, "rev-vdW-DF2": 1.9, "RPBE": -7.6, "ωB97M-V": 3.0}}, {"celsius": 400, "log10_per_second": {"r²SCAN+rVV10": 3.9, "HSE06-D3(BJ)": 3.3, "rev-vdW-DF2": 1.6, "RPBE": -6.5, "ωB97M-V": 2.6}, "spread_in_decades": 2.3}]}, {"of": "From the adsorbed complex over the saddle. The molecule can desorb instead, so this doesn't rank gases by how readily they react.", "rates": [{"celsius": 100, "log10_per_second": {"r²SCAN+rVV10": 6.9, "HSE06-D3(BJ)": 5.6, "rev-vdW-DF2": 7.3, "RPBE": null, "ωB97M-V": 4.8}, "spread_in_decades": 2.5}, {"celsius": 200, "log10_per_second": {"r²SCAN+rVV10": 8.3, "HSE06-D3(BJ)": 7.3, "rev-vdW-DF2": 8.6, "RPBE": null, "ωB97M-V": 6.6}, "spread_in_decades": 2.0}, {"celsius": 300, "log10_per_second": {"r²SCAN+rVV10": 9.2, "HSE06-D3(BJ)": 8.3, "rev-vdW-DF2": 9.5, "RPBE": null, "ωB97M-V": 7.8}, "spread_in_decades": 1.7}, {"celsius": 400, "log10_per_second": {"r²SCAN+rVV10": 9.8, "HSE06-D3(BJ)": 9.1, "rev-vdW-DF2": 10.1, "RPBE": null, "ωB97M-V": 8.7}, "spread_in_decades": 1.4}]}, {"of": "Backwards from the path's end over the saddle. The molecule can desorb instead, so this doesn't rank gases by how readily they react.", "rates": [{"celsius": 100, "log10_per_second": {"r²SCAN+rVV10": -13.6, "HSE06-D3(BJ)": -14.7, "rev-vdW-DF2": -13.4, "RPBE": null, "ωB97M-V": -15.9}, "spread_in_decades": 2.5}, {"celsius": 200, "log10_per_second": {"r²SCAN+rVV10": -8.6, "HSE06-D3(BJ)": -9.4, "rev-vdW-DF2": -8.3, "RPBE": null, "ωB97M-V": -10.4}, "spread_in_decades": 2.1}, {"celsius": 300, "log10_per_second": {"r²SCAN+rVV10": -5.2, "HSE06-D3(BJ)": -5.9, "rev-vdW-DF2": null, "RPBE": null, "ωB97M-V": -6.7}}, {"celsius": 400, "log10_per_second": {"r²SCAN+rVV10": null, "HSE06-D3(BJ)": -3.5, "rev-vdW-DF2": null, "RPBE": null, "ωB97M-V": -4.2}}]}]}, "notes": ["A separate search over sites and conformers found no product of this equation alone that lies more than 0.05 eV below this path's."], "states": {"about": "All of these are r²SCAN+rVV10's, unless a key names another method. An atom's number is its place in the cell, and a bonded neighbour is any atom within about 1.3 times the sum of the covalent radii, which at a saddle can be a mere contact. Energies count from the surface before the step, with any arriving gas far away. An imaginary wavenumber is from DFT's curvature along a direction that the optimiser's model gave, so its size is a lower limit. Stiff vibrations are the harmonic ones above 1300 cm⁻¹, of the atoms around the reacting bonds alone. A slab's gap and edges are those of the whole thin slab at its k-points, surface states and underside included, so they aren't the material's own. Where a molecule has no bound empty level, its LUMO is a state of its box. The dipole is the whole cell's, and is positive where its positive end is on top.", "in_order": [{"state": "the surface before the step", "is": "a minimum", "lengths_Å": {"O132–H144": 0.96}, "stiff_vibrations_per_cm": [1667, 2906, 3742, 3831], "bonded_neighbours_Å": {"O132": "H144 0.96, Hf104 2.09", "O133": "H139 0.97, H136 1.01, Hf114 2.29", "H144": "O132 0.96"}, "bader_charges_e": {"O132": -1.27, "O133": -1.24, "H144": 0.57}, "gap_eV": {"r²SCAN+rVV10": 4.85, "HSE06-D3(BJ)": 5.89}, "band_edges_from_the_vacuum_eV": {"r²SCAN+rVV10": {"highest_filled": -6.57, "lowest_empty": -1.72}, "HSE06-D3(BJ)": {"highest_filled": -7.28, "lowest_empty": -1.39}}, "dipole_e_Å": 0.0}, {"state": "the arriving gas", "is": "a molecule of InC₃H₉", "lengths_Å": {"In145–C146": 2.17}, "bonded_neighbours_Å": {"In145": "C146 2.17, C150 2.17, C154 2.17", "C146": "H149 1.09, H148 1.09, H147 1.09, In145 2.17"}, "bader_charges_e": {"In145": 1.23, "C146": -0.38}, "homo_lumo_gap_eV": {"r²SCAN+rVV10": 4.75, "HSE06-D3(BJ)": 5.39}}, {"state": "the adsorbed complex", "is": "a minimum off the path, the lowest that was found with the gas whole, which may lie at another site", "energy_eV": -1.12, "lengths_Å": {"In145–C146": 2.18, "In145–O133": 2.28, "H151–Hf117": 2.4}, "bonded_neighbours_Å": {"Hf117": "O93 2.00, O111 2.06, O96 2.13, O120 2.14, O123 2.19, O126 2.20", "O133": "H139 0.97, Hf114 2.22, In145 2.28", "In145": "C146 2.18, C154 2.18, C150 2.21, O133 2.28", "C146": "H147 1.09, H148 1.09, H149 1.09, In145 2.18", "H151": "C150 1.10"}, "bader_charges_e": {"Hf117": 2.71, "O133": -1.28, "In145": 1.35, "C146": -0.37, "H151": -0.07, "sum over the atoms from the gas": -0.02}, "gap_eV": {"r²SCAN+rVV10": 4.12, "HSE06-D3(BJ)": 4.95}, "dipole_e_Å": -0.07, "other_bonds_since_the_reactants": "O132–H136 formed, and O133–H136 parted"}, {"state": "the path's start", "is": "a minimum", "energy_eV": -1.07, "lengths_Å": {"H144–C146": 2.35, "In145–O133": 2.29, "O132–H144": 0.96, "In145–C146": 2.21}, "other_bonds_since_the_reactants": "O132–H136 formed, and O133–H136 parted"}, {"state": "the saddle", "is": "a saddle", "energy_eV": -0.54, "lengths_Å": {"H144–C146": 1.41, "In145–O133": 2.17, "O132–H144": 1.24, "In145–C146": 2.45}, "angles_deg": {"O132–H144–C146": 165, "In145–C146–H144": 72, "C146–In145–O133": 112}, "imaginary_wavenumber_per_cm": 1057, "bonded_neighbours_Å": {"O132": "H136 0.97, H144 1.24, Hf104 2.16", "O133": "H139 0.96, In145 2.17, Hf114 2.18", "H144": "O132 1.24", "In145": "C154 2.15, C150 2.17, C146 2.45, O133 2.17", "C146": "H148 1.09, H147 1.10, H149 1.10, In145 2.45"}, "bader_charges_e": {"O132": -1.25, "O133": -1.28, "H144": 0.46, "In145": 1.42, "C146": -0.46}, "gap_eV": {"r²SCAN+rVV10": 4.67, "HSE06-D3(BJ)": 5.54}, "dipole_e_Å": 0.11, "other_bonds_since_the_reactants": "O132–H136 formed, and O133–H136 parted"}, {"state": "the path's end", "is": "a minimum", "energy_eV": -2.46, "lengths_Å": {"H144–C146": 1.09, "In145–O133": 2.14, "O132–H144": 3.57, "In145–C146": 4.88}, "bonded_neighbours_Å": {"O132": "H136 0.97, Hf104 2.17, In145 2.21", "O133": "H139 0.97, In145 2.14, Hf114 2.16", "H144": "C146 1.09", "In145": "O133 2.14, O132 2.21, C154 2.15, C150 2.16", "C146": "H144 1.09, H148 1.09, H147 1.09, H149 1.09"}, "bader_charges_e": {"O132": -1.28, "O133": -1.27, "H144": 0.02, "In145": 1.47, "C146": 0.0}, "gap_eV": {"r²SCAN+rVV10": 4.8, "HSE06-D3(BJ)": 5.66}, "dipole_e_Å": 0.07, "other_bonds_since_the_reactants": "O132–H136 and O132–In145 formed, and O133–H136 parted"}, {"state": "the surface after the step", "is": "a minimum", "lengths_Å": {"In145–O133": 2.14}, "bonded_neighbours_Å": {"O132": "H136 0.97, Hf104 2.17, In145 2.21", "O133": "H139 0.97, In145 2.14, Hf114 2.16", "In145": "O133 2.14, O132 2.21, C154 2.15, C150 2.16"}, "bader_charges_e": {"O132": -1.28, "O133": -1.27, "In145": 1.47}, "gap_eV": {"r²SCAN+rVV10": 4.79, "HSE06-D3(BJ)": 5.65}, "band_edges_from_the_vacuum_eV": {"r²SCAN+rVV10": {"highest_filled": -6.42, "lowest_empty": -1.63}, "HSE06-D3(BJ)": {"highest_filled": -6.96, "lowest_empty": -1.32}}, "dipole_e_Å": 0.07, "other_bonds_since_the_reactants": "O132–H136 and O132–In145 formed, and O133–H136 parted"}, {"state": "the leaving gas", "is": "a molecule of CH₄", "lengths_Å": {"H144–C146": 1.09}, "bonded_neighbours_Å": {"H144": "C146 1.09", "C146": "H147 1.09, H149 1.09, H148 1.09, H144 1.09"}, "bader_charges_e": {"H144": -0.01, "C146": 0.02}, "homo_lumo_gap_eV": {"r²SCAN+rVV10": 9.74, "HSE06-D3(BJ)": 10.18}}]}, "structures": {"about": "Positions in Å of the reacting groups and the atoms that hold them, with the vacuum along +z. The slab is periodic in its plane, so two bonded atoms may be printed a cell apart. The minima and saddles are r²SCAN+rVV10's.", "the path's start": "Hf104 7.62 2.01 14.71; Hf114 4.50 3.27 15.02; O132 7.65 2.89 16.78; O133 5.11 3.27 17.13; H136 6.68 3.12 17.01; H139 4.97 4.15 17.50; H144 8.00 2.35 17.50; In145 4.84 1.71 18.78; C146 6.89 0.96 19.04; H147 6.87 0.16 19.78; H148 7.57 1.72 19.43; H149 7.36 0.53 18.14; C150 3.45 0.11 18.18; H151 3.19 -0.41 19.11; H152 3.85 -0.69 17.54; H153 2.53 0.51 17.75; C154 4.03 3.19 20.16; H155 3.86 2.77 21.14; H156 4.71 4.03 20.27; H157 3.07 3.57 19.79", "the saddle": "Hf104 7.63 2.01 14.76; Hf114 4.49 3.26 15.02; O132 7.71 2.72 16.80; O133 4.95 3.36 17.15; H136 6.95 3.33 16.89; H139 4.98 4.28 17.44; H144 7.41 1.85 17.62; In145 5.23 1.88 18.71; C146 7.42 0.78 18.54; H147 6.80 -0.03 18.95; H148 8.01 1.18 19.37; H149 8.13 0.26 17.88; C150 3.80 0.29 18.39; H151 3.53 -0.14 19.36; H152 4.22 -0.53 17.80; H153 2.91 0.69 17.91; C154 5.67 3.19 20.37; H155 5.99 2.62 21.24; H156 6.48 3.86 20.08; H157 4.80 3.79 20.64", "the path's end": "Hf104 7.58 1.96 14.79; Hf114 4.46 3.24 15.05; O132 7.41 1.43 16.89; O133 4.84 3.40 17.17; H136 8.30 1.40 17.25; H139 5.22 4.28 17.26; H144 8.24 -1.73 18.33; In145 5.89 1.99 18.39; C146 7.66 -2.54 18.76; H147 6.78 -2.16 19.27; H148 8.28 -3.09 19.48; H149 7.35 -3.21 17.96; C150 4.45 0.38 18.54; H151 4.01 0.38 19.53; H152 4.90 -0.59 18.35; H153 3.65 0.58 17.82; C154 7.13 3.21 19.66; H155 7.94 2.62 20.09; H156 7.56 4.00 19.05; H157 6.56 3.66 20.47"}, "notes_on_the_results": {"doubts": ["By the adsorbed complex, O133–H136 parted too. The equation doesn't show that, and the energies include it."]}, "run_times": ["search for the step's paths with the learned potential PET-MAD and D3(BJ) (157 atoms): 3,405 s on 16 vCPUs (Intel Xeon).", "first guesses at the step's saddles with the learned potential PET-MAD and D3(BJ) (157 atoms): 584 s on 16 vCPUs (AMD EPYC).", "searches for saddles and their ends with a learned potential, and not DFT, 3 runs (157 atoms): 49 to 156 s each on one shared H100.", "turning groups about their bonds, with no energies: 3 s on 4 vCPUs (AMD EPYC).", "relaxations with a learned potential, and not DFT, 2 runs (152 to 157 atoms): 36 to 45 s each on one shared H100.", "checks of the proposed structures with the learned potential PET-MAD and D3(BJ), 2 runs (157 atoms): 58 to 331 s each on 8 vCPUs (AMD EPYC).", "r²SCAN+rVV10 relaxation in our DFT code, with the learned potential PET-MAD choosing the steps, 10 runs (144 to 157 atoms): 61 to 363 s each on 16 vCPUs (AMD EPYC, Intel Xeon).", "r²SCAN+rVV10 single point in our DFT code, with a search for lower electronic states, 13 runs (144 to 157 atoms): 148 to 525 s each on 16 vCPUs (AMD EPYC, AMD EPYC 9755, Intel Xeon, Intel Xeon 6975P-C, Intel Xeon Platinum 8259CL).", "r²SCAN+rVV10 relaxation of a molecule in our DFT code, with the learned potential PET-MAD choosing the steps, 3 runs (5 to 13 atoms): 15 to 24 s each on 8 vCPUs (AMD EPYC, Intel Xeon).", "r²SCAN+rVV10 single point of a molecule in our DFT code, with a search for lower electronic states, 3 runs (5 to 13 atoms): 17 to 25 s each on 8 vCPUs (AMD EPYC, AMD EPYC 9755).", "r²SCAN+rVV10 search for saddles and their ends in our DFT code, with the learned potential PET-MAD choosing the steps (157 atoms): 5,556 s on 16 vCPUs (Intel Xeon).", "search for the lowest product with the learned potential PET-MAD and D3(BJ) (157 atoms): 1,030 s on 16 vCPUs (AMD EPYC).", "rev-vdW-DF2 single point of a molecule in our DFT code, with a search for lower electronic states, 2 runs (5 to 13 atoms): 11 to 50 s each on 8 vCPUs (AMD EPYC, Intel Xeon).", "RPBE single point of a molecule in our DFT code, with a search for lower electronic states, 2 runs (5 to 13 atoms): 7 to 12 s each on 8 vCPUs (AMD EPYC).", "HSE06-D3(BJ) single point of a molecule in our DFT code, with a search for lower electronic states, 2 runs (5 to 13 atoms): 12 to 27 s each on 8 vCPUs (AMD EPYC).", "ωB97M-V single point of a molecule in our DFT code, with a search for lower electronic states, 2 runs (5 to 13 atoms): 30 to 71 s each on 8 vCPUs (AMD EPYC).", "rev-vdW-DF2 single point in our DFT code, with a search for lower electronic states (144 atoms): 67 s on 16 vCPUs (AMD EPYC).", "RPBE single point in our DFT code, with a search for lower electronic states (144 atoms): 99 s on 16 vCPUs (Intel Xeon).", "HSE06-D3(BJ) single point in our DFT code, with a search for lower electronic states (144 atoms): 28 s on one H100.", "ωB97M-V single point in our DFT code, with a search for lower electronic states (144 atoms): 67 s on one H100.", "rev-vdW-DF2 single points on 4 structures in our DFT code, with a search for lower electronic states (157 atoms): 316 s on 16 vCPUs (AMD EPYC).", "RPBE single points on 4 structures in our DFT code, with a search for lower electronic states (157 atoms): 364 s on 16 vCPUs (AMD EPYC 9755).", "HSE06-D3(BJ) single points on 4 structures in our DFT code, with a search for lower electronic states (157 atoms): 94 s on one H100.", "ωB97M-V single points on 4 structures in our DFT code, with a search for lower electronic states (157 atoms): 245 s on one H100.", "r²SCAN+rVV10 force constants by finite differences in our DFT code, 5 runs (144 to 157 atoms): 971 to 4,563 s each on 16 vCPUs (AMD EPYC 9755, Intel Xeon).", "r²SCAN+rVV10 force constants by finite differences in our DFT code, 2 runs (5 to 13 atoms): 54 to 747 s each on 8 vCPUs (AMD EPYC, Intel Xeon)."]}